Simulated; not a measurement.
{"property": "migration barrier of a dopant or an impurity", "host": "Si3N4", "host_structure": "β-phase", "guest": "Ge", "defect": "interstitial Ge", "charge": 0, "unpaired_electrons": 0, "choice_of_charge": "A rough first look in r²SCAN tried the charges +4, +2 and 0, and set aside +4, for which it had no lowest form that held its carriers. This one was taken as the lowest of the rest over part of the gap. It needn't be the stable one at a given Fermi level.", "definition": "The highest point of the lowest path that was found on which the guest can travel without end in at least one direction, counted from the defect's lowest form (a form is a relaxed local minimum), at a fixed charge and spin. As for diffusion in equilibrium, the path needn't pass through that form, though a guest that starts there has to get out of it first. The guest may take a host atom's site while that atom stays beside it (within 3.3 Å for the lowest form, unless the path has a lower one, and about 4.3 Å on the way, or 0.3 Å more in the larger cell). It leaves out the energy to form the defect, and any trapping at others.", "method": "Plane-wave PAW DFT in our DFT code, on the host's r²SCAN lattice, with the supercell fixed and all atoms free. Forms were relaxed from many starts and joined by climbing-image elastic bands, in r²SCAN at 420 eV, in 126 sites with one mean-value k-point. The search then went on from its low forms and hops in 280 sites with the Γ point. In all it took 138 relaxations and 105 bands in r²SCAN. r²SCAN's barrier is from single points on the deciding structures, at 520 eV with one mean-value k-point. HSE06's adds to each of those the change from r²SCAN to HSE06 in the 126-site cell, where both relaxed the forms and the bands. HSE06 had no search of its own. The barrier has no spin polarisation. Single points at 420 eV, with the searches' k-points, then tested the lowest form and the highest saddle against r²SCAN's triplet and, if that lay under 2.5 eV above, against a start with opposite spins. Warnings about magnetism can come from those. There is no zero-point, thermal, spin–orbit or added dispersion term.", "known_errors": "Against measured barriers of interstitials, r²SCAN missed 13 in covalent semiconductors, mostly silicon, by 0.11 eV on average (at worst 0.75 too low); 5 of H, Li and He in TiO₂, SnO₂ and In₂O₃ by 0.42 eV on average (at worst 1.15 too low); and 10 loosely measured ones, most in nitrides, by 0.43 eV on average (at worst 1.15 too low). HSE06 did about as well. None was of a halogen or in HfO₂, ZrO₂ or Al₂O₃, and a measured barrier can include trapping or be along a harder direction. The search can miss a lower form or path. A second one, with other random starts and twice the effort, moved 3 of 97 barriers by over 0.1 eV. VASP, on the same structures, came within 0.02 eV of 18 r²SCAN barriers of closed-shell defects in hosts with a gap, on average, and 0.11 at worst.", "migration_barrier_eV": {"r2SCAN": 0.07, "HSE06": 0.09}, "r2SCAN_barrier_is_for_travel": "along [0 0 1]", "directions": {"about": "These are r²SCAN's as relaxed, and those by extent count from form A. Directions and planes are in the conventional cell, and stand for their equivalents, which together may span more dimensions than one path does. All but the lowest had a lighter search, and so are upper bounds.", "r2SCAN_barriers_by_extent_of_travel_eV": {"along [0 0 1]": 0.08}}, "path": {"about": "Structures and energies here are r²SCAN's as relaxed, before the final single points, and energies count from form A. A letter stands for all of a form's copies by symmetry, and a hop may be taken either way. Up to five of the lowest forms are listed, with those on the path. Other atoms than those named may lie well off their sites.", "forms": {"A": {"r2SCAN_energy_eV": 0.0, "is": "Ge between the sites. Nearest to the guest are 6 N at 2.56 to 2.61 Å and at least 6 Si at 2.82 to 2.85 Å."}, "B": {"r2SCAN_energy_eV": 2.8, "is": "Ge on a site of Si, with a displaced Si atom 2.3 Å from it. Nearest to the guest are 4 N at 1.86 to 2.06 Å and 1 Si at 2.31 Å."}, "C": {"r2SCAN_energy_eV": 3.17, "is": "Ge between the sites, with a displaced Si atom 2.7 Å from it. Nearest to the guest are 3 N at 1.83 to 2.04 Å."}, "D": {"r2SCAN_energy_eV": 3.58, "is": "Ge on a site of N, with a displaced N atom 1.9 Å from it. Nearest to the guest are 1 N at 1.89 Å and 3 Si at 2.18 to 2.21 Å."}, "E": {"r2SCAN_energy_eV": 4.09, "is": "Ge between the sites. Nearest to the guest are 2 N at 1.81 to 2.01 Å and 1 Si at 2.15 Å."}}, "hops": [{"hop": 1, "between": ["A", "A"], "largest_moves": "Ge by 1.4 Å", "r2SCAN_energies_along_it_eV": [0.0, 0.07, 0.08, 0.07, 0.0], "is_the_highest": true}], "a_sequence_of_hops_that_repeats": [1], "at_the_highest_saddle": "Nearest to the guest are 3 N at 2.44 Å, 3 Si at 2.79 Å, 6 N at 2.91 Å and at least 6 Si at 3.05 Å."}, "other_spins_with_energies_over_this_lowest_form": [{"unpaired_electrons": 2, "lowest_form_eV": {"r2SCAN": 0.02, "HSE06": 0.11}, "top_of_its_path_eV": {"r2SCAN": 0.18, "HSE06": 0.25}}], "r2SCAN_as_relaxed_by_sites_in_the_supercell_eV": {"126": 0.06, "280": 0.08, "126, for the larger cell's form and saddle": 0.06}, "structures": {"about": "The cells are the host's r²SCAN ones. The atoms are those within 4.5 Å of the guest, in Å from it, as r²SCAN relaxed them. The saddle needn't lie beside the lowest form.", "space_group": "P6_3/m (176)", "conventional_cell_ang": [[7.605, 0.0, 0.0], [-3.803, 6.587, 0.0], [0.0, 0.0, 2.906]], "supercell_ang": [[0.0, 0.0, 14.528], [15.211, 0.0, 0.0], [-7.606, 13.173, 0.0]], "lowest_form": ["Ge 0.00 0.00 0.00", "N -1.06 2.22 0.70", "N 1.06 -2.23 -0.71", "N 2.48 -0.19 0.70", "N -2.48 0.19 -0.71", "N -1.43 -2.07 0.70", "N 1.43 2.07 -0.71", "Si -0.22 2.70 -0.76", "Si 0.22 -2.71 0.75", "Si -2.47 1.16 0.75", "Si 2.47 -1.16 -0.76", "Si -2.26 -1.56 -0.75", "Si 2.26 1.57 0.74", "N 1.41 2.02 2.18", "N -1.40 -2.02 -2.19", "N -2.46 0.20 2.19", "N 1.05 -2.23 2.19", "N -1.05 2.22 -2.20", "N 2.46 -0.20 -2.20", "Si -0.21 2.67 2.17", "Si 2.42 -1.15 2.17", "Si -2.42 1.15 -2.18", "Si 0.21 -2.67 -2.18", "Si -2.22 -1.53 2.17", "Si 2.22 1.53 -2.18", "N -1.01 2.16 3.62", "N 2.39 -0.20 3.62", "N -1.37 -1.97 3.62", "N 1.01 -2.16 -3.63", "N -2.38 0.20 -3.63", "N 1.37 1.97 -3.63", "N 0.00 4.41 -0.74", "N 0.00 -4.41 0.73", "N -3.82 2.21 0.73", "N 3.83 -2.21 -0.74", "N -3.84 -2.21 -0.74", "N 3.84 2.21 0.73"], "highest_saddle": ["Ge 0.00 0.00 0.00", "N -2.44 0.17 0.00", "N 1.37 2.02 0.00", "N 1.07 -2.20 0.00", "Si -0.24 2.78 0.00", "Si 2.53 -1.18 0.00", "Si -2.29 -1.60 0.00", "N -1.08 2.29 1.44", "N -1.08 2.29 -1.44", "N -1.44 -2.08 -1.44", "N 2.52 -0.21 1.44", "N 2.52 -0.21 -1.44", "N -1.44 -2.08 1.44", "Si 2.21 1.51 -1.46", "Si -2.41 1.16 -1.46", "Si 2.21 1.51 1.46", "Si -2.41 1.16 1.46", "Si 0.21 -2.67 1.46", "Si 0.21 -2.67 -1.46", "N 1.37 1.96 -2.90", "N 1.37 1.96 2.90", "N -2.38 0.20 2.90", "N -2.38 0.20 -2.90", "N 1.02 -2.16 2.90", "N 1.02 -2.16 -2.90", "Si -0.22 2.69 -2.90", "Si -0.22 2.69 2.90", "Si -2.22 -1.53 -2.90", "Si -2.22 -1.53 2.90", "Si 2.43 -1.15 -2.90", "Si 2.43 -1.15 2.90", "N 0.01 4.46 0.00", "N -3.87 -2.22 0.00", "N 3.85 -2.24 0.00"]}, "warnings_in_any_run_including_those_set_aside": {"cutoff_below_recommended": "The cutoff of 420 eV is below the recommended 500 eV.", "neb_end_point": "The last end point is at least 0.078 eV higher than another geometry on the same side of the energy maximum, so the barrier from this end point is underestimated.", "changed_spin": "The magnetic moment of an atom or the cell changed by 0.1 Bohr magnetons between two SCF runs.", "lost_moment": "An atom or the cell lost its initial magnetic moment.", "barrier_in_doubt": "The path is highest at an end point, so it has no barrier, to the accuracy of force_tolerance.", "neb_electronic_states": "The barrier may be based on energies from two different electronic states."}, "run_times": ["a first look at one charge, with several r²SCAN relaxations side by side, in our DFT code (127 atoms): 291 s on 16 vCPUs (AMD EPYC).", "a stretch of the search, which is many r²SCAN relaxations and elastic bands, in our DFT code, 8 runs (127 to 281 atoms): 120 to 12,079 s each on 16 vCPUs (AMD EPYC, Intel Xeon).", "r²SCAN single point, in our DFT code, 6 runs (127 atoms): 15 to 52 s each on 16 vCPUs (AMD EPYC, Intel Xeon).", "r²SCAN single point, at the higher cutoff and on the finer mesh, in our DFT code, 4 runs (281 atoms): 59 to 203 s each on 16 vCPUs (AMD EPYC, Intel Xeon).", "relaxations in r²SCAN and then in HSE06, in our DFT code, 2 runs (127 atoms): 150 to 582 s each on 16 vCPUs (Intel Xeon).", "elastic bands in r²SCAN and then in HSE06, with their ends' relaxations, in our DFT code, 2 runs (127 atoms): 447 to 553 s each on 16 vCPUs (AMD EPYC).", "HSE06 single point, in our DFT code, 2 runs (127 atoms): 69 to 232 s each on 16 vCPUs (AMD EPYC, Intel Xeon).", "r²SCAN single points that test a closed shell against spin-polarised states, in our DFT code (281 atoms): 273 s on 16 vCPUs (AMD EPYC).", "r²SCAN and HSE06 single points that test a closed shell against spin-polarised states, in our DFT code, 2 runs (127 atoms): 379 to 476 s each on 16 vCPUs (AMD EPYC)."]}